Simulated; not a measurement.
{"formula": "K2CuNbSe4", "space_group": "Fddd", "property": "refractive index and optical absorption", "method": {"name": "r²SCAN+rVV10 by independent particles, moved to HSE06's gap, without excitons, local fields, phonons or spin–orbit coupling", "program": "dft", "known_error": "In our tests on 54 crystals with direct gaps over 1.2 eV, it missed the refractive index measured below the gap by 3% on average, while Abbe numbers were about a quarter too high, and absorption near the edge was often only half the measured."}, "notes": ["The onsets share the error of HSE06's gap. In our tests on nine compounds of Cu with an early transition metal, HSE06 was usually too wide, by 0.3 eV on average, and in two such oxides of Ag it was within 0.25.", "Coordinates of k are in the reciprocal axes of the conventional cell.", "The remaining notes are on the crystal's structure and ground state.", "r²SCAN+rVV10 puts Cu's and Ag's filled d levels too high, so such a compound's gap is typically 0.6 to 1.1 eV too narrow, and can close."], "values": {"refractive_index_at_long_wavelengths": 2.37, "electronic_permittivity": 5.63, "refractive_index_at_589_nm": 2.62, "refractive_index_at_589_nm_by_polarisation": {"along a": 2.79, "along b": 2.58, "along c": 2.46}, "birefringence_at_long_wavelengths": 0.221, "birefringence_at_589_nm": 0.323, "abbe_number": null, "onset_of_direct_absorption_at_1_per_μm_eV": 2.77, "onset_above_band_gap_eV": 0.26, "onset_of_direct_absorption_at_10_per_μm_eV": 2.91, "direct_absorption_at_589_nm_per_μm": 0, "efficiency_of_an_ideal_solar_cell_0.5_μm_thick_by_direct_absorption_percent": 7.2}, "structure": {"origin_choice": 2, "cell": {"a": 5.709, "b": 13.387, "c": 23.793}, "sites": [["K", "16g", 0.125, 0.125, 0.4451], ["Cu", "8a", 0.125, 0.125, 0.125], ["Nb", "8b", 0.125, 0.125, 0.625], ["Se", "32h", 0.1213, 0.2707, 0.9327]], "relaxed_in": "r²SCAN+rVV10", "starting_structure": "a calculated one from the Materials Project"}, "ground_state": {"method": "r²SCAN+rVV10", "program": "dft", "energy_above_hull_meV_per_atom": 0, "magnetic_order": "none"}, "notes_on_the_results": {"notes": ["Every transition is moved up by 0.65 eV, which makes the least direct gap 2.68 eV, as in HSE06. The band gap in HSE06 is 2.51 eV, and without phonons nothing is absorbed between the two.", "The transition across r²SCAN+rVV10's least direct gap, at a point near k = (0.44, 0, 0), is weak: its Kane energy 2|p|²/m is 0.07 eV, as a mean over polarisations (0.00 along a, 0.22 along b and 0.00 along c). The first transition at that point whose mean Kane energy is 1 eV or more lies 1.16 eV higher.", "Some polarisation reaches 1 per μm at 2.71 eV, and at 2.80 eV all of them do, a spread of 0.09 eV. By axis, it is first reached at 2.80 eV along a, 2.71 eV along b and 2.78 eV along c.", "Up to 10 eV, the mean ε₂, smoothed, has peaks of 6.0 at 3.2 eV, 6.8 at 4.0 eV, 6.0 at 5.1 eV and 4.8 at 8.3 eV.", "The mean index rises by 0.2932 from 656 to 486 nm, for an Abbe number of 5.5, which doesn't count, since the crystal absorbs at or near those wavelengths.", "Sunlight (AM1.5G) offers 6.1 mA/cm² above the band gap of 2.51 eV, of which a film 500 nm thick on a mirror, with no reflection at its front, absorbs 3.6 by direct transitions. With only the radiative loss of a perfect absorber with that gap, a film's efficiency would be 7.2%."]}, "run_times": {"this_property": ["HSE06 single point with band energies (16 atoms, 30 k-points, bands at 7 k-points): 36 s on 16 vCPUs (AMD EPYC).", "r²SCAN+rVV10 single point with independent-particle optics, 2 runs (16 atoms, 48 k-points): 57 s (1 k-point for the optics, 40 empty bands) and 14 min (91 empty bands) on 4 vCPUs (AMD EPYC).", "Together these used 68 vCPU-minutes."]}}